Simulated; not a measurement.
{"formula": "TiMn2Pd8", "space_group": "C2/m", "property": "magnetic moments under pressure", "method": {"name": "r²SCAN, from cells of slightly less and more volume with the shape and atoms relaxed, at 0 K", "program": "dft", "known_error": "In our tests of r²SCAN on three strongly magnetic metals, the net moment's fall with pressure was within 12% of the measured one in two of them, but three times too small in YFe₂, and in 29 crystals whose d ln m/d ln V was 1 or more, another meta-GGA found no magnetic order in half, and typically differed by a factor of two in the rest."}, "notes": ["The remaining notes are on the crystal's structure and ground state.", "r²SCAN can give a metal moments that are too large, or that the real one lacks, and can choose the wrong order."], "values": {"log_moment_slope_with_log_volume": 0.36, "hydrostatic_bulk_modulus_GPa": 166}, "structure": {"cell": {"a": 13.926, "b": 3.974, "c": 6.158, "beta": 106.27}, "sites": [["Ti", "2a", 0, 0, 0], ["Mn", "4i", 0.2757, 0, 0.3547], ["Pd", "4i", 0.0942, 0, 0.451], ["Pd", "4i", 0.1792, 0, 0.9166], ["Pd", "4i", 0.3617, 0, 0.8146], ["Pd", "4i", 0.4563, 0, 0.2712]], "relaxed_in": "r²SCAN", "starting_structure": "a calculated one from the Alexandria database"}, "ground_state": {"method": "r²SCAN", "program": "dft", "energy_above_hull_meV_per_atom": 42, "magnetic_order": "antiferromagnetic"}, "notes_on_the_results": {"notes": ["With 2% less and more volume (steps of 0.02 in ln V), and the shape and atoms relaxed, in the same magnetic order, the pressure changes by +3.49 and −3.15 GPa, which is a bulk modulus of 166 GPa. Each 1% of volume changes a by 0.33%, b by 0.35% and c by 0.34%, and the angles too.", "The integral of the spin density's size, which is 0.86 μB per atom, changes by −0.74% when squeezed and by +0.71% when stretched, so d ln m/d ln V is 0.36."]}, "run_times": {"this_property": ["r²SCAN relaxation in a fixed cell, 9 runs (22 atoms, 300 k-points, spin-polarised): from 45 s (1 step) to 3.1 min (3 steps) on 16 vCPUs, summing to 16 min."]}}